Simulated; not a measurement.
{"formula": "Sc4SnC2Sb", "space_group": "P-6m2", "property": "Mössbauer parameters", "of": {"nucleus": "119Sn"}, "method": {"name": "r²SCAN", "program": "dft", "known_error": "In our tests its isomer shifts missed 27 measured ones by 0.12 mm/s on average, and its splittings were typically a quarter off, and too large for tin(II)."}, "notes": ["The parameters are for atoms at rest. Velocities are for the γ ray of 23.87 keV. The splitting has the sign of eQVzz, for the excited level's tabulated quadrupole moment Q of −132 mb (Stone, IAEA, INDC(NDS)-0833, 2021).", "The isomer shift is against CaSnO₃ or SnO₂, from the density at the nucleus by a straight line that is fitted to the measured shifts of 27 sites. How well it ranks similar crystals hasn't been tested.", "Spin–orbit coupling is left out, which can move the gradients at and beside Sn and Sb. In our tests it moved some heavy elements' by next to nothing, and Bi's in Bi₂Se₃ by over half."], "values": {"sites": {"Sn": {"isomer_shift_mm_per_s": 2.22, "quadrupole_splitting_mm_per_s": 3.07, "Vzz_1e21_V_per_m2": -37.0, "asymmetry": 0, "Vzz_axis": "along c"}}}, "structure": {"cell": {"a": 3.399, "c": 14.494}, "sites": [["Sc", "2g", 0, 0, 0.3362], ["Sc", "2h", "1/3", "2/3", 0.1703], ["Sn", "1a", 0, 0, 0], ["C", "2i", "2/3", "1/3", 0.2544], ["Sb", "1d", "1/3", "2/3", 0.5]], "relaxed_in": "r²SCAN", "starting_structure": "a calculated one from the Open Quantum Materials Database"}, "ground_state": {"method": "r²SCAN", "program": "dft", "energy_above_hull_meV_per_atom": 12, "magnetic_order": "none"}, "notes_on_the_results": {"notes": ["By Löwdin's projections, Sn's valence shell holds 1.55 s and 2.98 p electrons, of which the p orbital along the axis of Vzz holds 1.34 electrons, and the two across it 0.82 each on average. These counts move charge from anions to cations, so they compare only between sites with like neighbours, and to about 0.03 electron. In our tests such counts followed large changes of a gradient, but not always those of about 10%. In a few test crystals an s electron was worth about +3.6 mm/s of shift, and a p electron −0.4."]}, "run_times": {"this_property": ["r²SCAN single point with electric field gradients (8 atoms, 3,456 k-points): 16 s on 16 vCPUs (AMD EPYC).", "r²SCAN single point with electric field gradients (8 atoms, 1,805 k-points): 23 s on 4 vCPUs (AMD EPYC).", "r²SCAN single point (8 atoms, 900 k-points): 26 s on 4 vCPUs (AMD EPYC).", "Together these used 7.5 vCPU-minutes."]}}